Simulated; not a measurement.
{"formula": "CrRu5Ga4", "space_group": "P4/mmm", "property": "plasma frequency and Fermi velocity", "method": {"name": "r²SCAN", "program": "The DFT code and BoltzTraP2 26.3.1", "known_error": "In our tests on 28 metals, its plasma frequencies missed the measured ones by 13% in the median and were mostly too high, most of all in the magnets Fe and FeSn, at 1.7 and 2.6 times the measured."}, "notes": ["BoltzTraP2 interpolated the bands from 1380 irreducible k-points. The sums over the Fermi surface are at 300 K, without spin–orbit coupling. The plasma frequency is Drude's, unscreened. All electrons are taken to have one mean free path λ, which isn't calculated. Correlations that make electrons heavier are left out.", "These are the figures of the magnetic order that is given, and can change much with that order.", "The remaining notes are on the crystal's structure and ground state.", "r²SCAN puts the magnetic metals Cr, Fe and Co too low in energy beside many of their compounds, so one that has been made can seem unstable, most of all where that element is among its competing phases.", "r²SCAN can give a metal moments that are too large, or that the real one lacks, and can choose the wrong order."], "structure": {"cell": {"a": 2.985, "c": 15.029}, "sites": [["Cr", "1a", 0, 0, 0], ["Ru", "1d", 0.5, 0.5, 0.5], ["Ru", "2h", 0.5, 0.5, 0.0984], ["Ru", "2h", 0.5, 0.5, 0.2982], ["Ga", "2g", 0, 0, 0.2004], ["Ga", "2g", 0, 0, 0.3997]], "relaxed_in": "r²SCAN", "starting_structure": "a calculated one from the Alexandria database"}, "values": {"plasma_frequency_eV": 4.9, "rms_fermi_velocity_1e5_m_per_s": 4.32, "resistivity_times_mean_free_path_1e-16_ohm_m2": 11.1, "lowest_plasma_frequency_eV": 1.8, "highest_plasma_frequency_eV": 5.86, "resistivity_times_mean_free_path_along_best_axis_1e-16_ohm_m2": 7.91, "resistivity_times_mean_free_path_along_worst_axis_1e-16_ohm_m2": 57.3}, "ground_state": {"method": "r²SCAN", "program": "dft", "energy_above_hull_meV_per_atom": 23, "magnetic_order": "antiferromagnetic"}, "notes_on_the_results": {"notes": ["The plasma frequency is 5.86 eV in the ab plane and 1.80 along c, with a root mean square of 4.90. On their own k-mesh, these sums have 0.66 states per eV and atom at the Fermi level.", "The resistivity times λ is 7.91 × 10⁻¹⁶ Ω m² in the ab plane and 57.3 along c, with a harmonic mean of 11.1."]}, "run_times": {"this_property": ["r²SCAN single point with band energies, 13 runs (20 atoms, 338 k-points, spin-polarised): from 30 s (bands at 45 k-points) to 1.9 min (bands at 320 k-points) on 16 vCPUs (AMD EPYC), summing to 17 min.", "BoltzTraP2, band interpolation and Boltzmann transport, 5 runs (20 atoms, 44 bands): from 10 s (120 irreducible k-points) to 39 s (1,380 irreducible k-points) on 4 vCPUs (Intel Xeon), summing to 92 s.", "Together these used 4.7 vCPU-hours."]}}